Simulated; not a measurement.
{"what": "The least recoil energy that knocks HfF₄(OH₂) off a surface, as in sputtering and in the ion step of plasma atomic layer etching", "surface": "a rearranged form of amorphous HfO₂ with F, then modified (added HF: 6 in the cell, or 5.0 per nm²)", "kick": "It's given to the group HfF₄(OH₂), led by its Hf, with ligands that it shared with its neighbours, along the outward normal. All its atoms get the same velocity, whereas a real collision usually hits one. Of a recoil of the Hf alone, only 66% would be the motion of the group as a whole, so its threshold could be quite different.", "series": "Other records change the material, its ending, the modifier, its coverage, the kicked atoms or the angle.", "method": "Born–Oppenheimer molecular dynamics in plane-wave PAW DFT, with r²SCAN in VASP, a cutoff of 400 eV and no dipole correction. It has Γ alone, Gaussian smearing of 0.08 eV, whose free energy it follows, and the PAW files F, H, Hf_pv and O.", "search": "The kicked atoms are given one common velocity, and the rest start still, at 0 K. Velocity Verlet moves them on VASP's forces, with no thermostat and a time step that keeps each move under about 0.1 Å. As bonds stretch, the electrons are solved again from spin-polarised starts, and a lower state is taken. A trial near the threshold then goes back to about where that state became the lower. The energy that it still gains is added to the outward motion of the kicked atoms and their ligands. A trial ends once the leading atom has turned back, or has come clear, with whatever it carries, by 2.5 Å more than the covalent radii's sum and at least 4 Å, or by 0.8 Å less once it's over the whole slab and pulled by under 0.2 eV/Å. One that does neither in 1.6 ps or 700 steps, or that nears the slab's next image, counts as not leaving. One that is clear counts as leaving if it has energy to spare. That is its kinetic energy along the normal, less the binding that remains and the numerical drift of the total energy, of which a hot molecule, or one with atoms that weren't kicked, is charged only its rise's share. The binding comes from the slab and the fragment calculated apart, each neutral and as it stands. Kicks are tried until one that takes it off and one that doesn't lie within 6%. That assumes that a stronger kick never does less, which can fail where the atom runs into others or can take them with it. Where that seemed likely, a weaker kick was tried too.", "limits": "This is one site and one direction, and counts only the first flight. What leaves is taken to be neutral, and the electrons stay in their lowest state that was found. Their total spin is free to change, which a real flight may be too quick for, and would then cost more. There are no vibrations, which would spread the threshold, and no spin–orbit coupling, which would lower it for a heavy open-shell atom. It isn't the ion energy at which sputtering begins, since an ion passes on only part of its energy, and that has to be turned outwards.", "check_against_measurements": "Three thresholds in r²SCAN were checked against electron-beam damage. A threshold's largest part is the energy to free an atom, which was checked by 24 elements' cohesive energies, without zero-point or spin–orbit terms. In r²SCAN those are a mean of 0.36 eV (6%) off, and the differences between elements 0.51 eV (25%), of which 94% have the right sign. The three thresholds meet the marks that were set beforehand, and those differences miss theirs, of 20%. Neither check has a surface of this sort, so it's unchecked.", "slab": "Hf₂₈F₁₄H₁₂O₅₅, over 119 Å². The slab was cut from a glass that the learned potential PET-MAD-S 1.6 quenched from the melt, and that r²SCAN+rVV10 relaxed to zero stress. Its lower part is held, and carries three split water molecules. That potential placed the water, and annealed the slab, and r²SCAN+rVV10 then chose among several forms. The top's F atoms took the places of the hydroxyls from four split water molecules. This is one patch of 1.2 nm² of one glass, whose sites differ from each other and from other patches'. All that, and any count in its name, describes the surface as it was first made. A further search with nothing added, on learned potentials and then in DFT, found a rearranged form, which is the start here. Its energy against the first, in eV a cell, is -0.29 in r²SCAN+rVV10, -0.28 in RPBE and -0.23 in rev-vdW-DF2. Back bonds broken: 5 Hf–F and 4 Hf–O. New ones: 3 Hf–O and 4 Hf–F. A real surface needn't have this form. The modified layer is the lowest, in r²SCAN+rVV10 in our DFT code, of those that learned potentials proposed after 8,682 trial structures. A plasma leaves a layer that is less ordered, and often thicker. Its lattice is r²SCAN+rVV10's, from our DFT code. Its free atoms were relaxed in r²SCAN in VASP, to a largest force of 0.04 eV/Å.", "threshold_in_r²SCAN": {"eV": 5.24, "between_eV": [5.226, 5.513], "found": "where the spare energy vanishes, by interpolation", "the_Hf_leaves_just_above_it_as": "HfF₄(OH₂)", "ratio_to_the_frozen_removal_energy": 0.73}, "the_kicked_atoms": {"about": "In r²SCAN, before the kick. Bonds are judged by distance, up to 1.25 times the covalent radii's sum, but none is counted between a compound's cations, and only one for an H on a non-metal. Bader's charges scatter by about 0.1 e between like atoms.", "kicked_mass_Da": 272.5, "depth_of_the_Hf_under_the_highest_atom_Å": 1.56, "bonds_to_the_rest_Å": {"Hf–F": [2.11, 2.18], "F–Hf": [2.08, 2.12]}, "bonds_within_the_group_Å": {"Hf–O": [2.2], "Hf–F": [1.88, 1.92, 2.08, 2.19], "O–H": [0.97, 0.99]}, "Bader_charges_e": {"the_kicked_Hf": 2.77, "the_whole_group": 0.02, "mean_of_the_atoms_that_hold_it": {"F": -0.77, "Hf": 2.69}}, "the_slab's_gap_on_these_k_points_eV": 4.46}, "frozen_removal_energy": {"about": "The energy to take the kicked atoms far away with every atom frozen, theirs and the slab's, as single points on the r²SCAN structure. The slab and the free atoms are each neutral, and each the lowest that a few starting spins led to. The other methods start from r²SCAN's electronic states, and only rVV10 has long-range dispersion. Nothing relaxes, so it's more than a desorption energy.", "eV": {"r²SCAN": 7.18, "r²SCAN+rVV10": 7.68, "PBEsol": 6.66, "RPBE": 4.89, "HSE06": 6.7}, "the_methods": "agree that it costs energy", "spread_eV": 2.79, "spread_%_of_r²SCAN's": 38.9, "moments_in_r²SCAN_μB": {"free HfF₄(OH₂)": 0, "the slab that is left": 0.0}}, "trials_in_r²SCAN": [{"kick_eV": 5.226, "outcome": "HfF₄(OH₂) comes clear, but would fall back", "after_fs": 739, "steps_calculated": 493, "highest_rise_of_the_group's_centre_Å": 5.17, "binding_that_remains_eV": 0.14, "spare_eV": -0.01, "drift_of_the_total_energy_%_of_the_kick": 17.0}, {"kick_eV": 5.513, "outcome": "HfF₄(OH₂) leaves", "after_fs": 577, "steps_calculated": 385, "highest_rise_of_the_group's_centre_Å": 5.0, "binding_that_remains_eV": 0.27, "spare_eV": 0.21, "drift_of_the_total_energy_%_of_the_kick": 11.9}, {"kick_eV": 5.816, "outcome": "HfF₄(OH₂) leaves", "after_fs": 474, "steps_calculated": 316, "highest_rise_of_the_group's_centre_Å": 4.75, "spare_eV": 0.48, "drift_of_the_total_energy_%_of_the_kick": 8.5}, {"kick_eV": 6.21, "outcome": "HfF₄(OH₂) leaves", "after_fs": 421, "steps_calculated": 281, "highest_rise_of_the_group's_centre_Å": 4.85, "kinetic_energy_along_the_normal_eV": 1.27, "binding_that_remains_eV": 0.28, "spare_eV": 0.91, "drift_of_the_total_energy_%_of_the_kick": 7.0}, {"kick_eV": 10.35, "outcome": "HfF₄(OH₂) leaves", "after_fs": 181, "steps_calculated": 121, "highest_rise_of_the_group's_centre_Å": 3.77, "kinetic_energy_along_the_normal_eV": 5.21, "binding_that_remains_eV": 0.1, "spare_eV": 4.85, "drift_of_the_total_energy_%_of_the_kick": 2.5}], "the_slowest_flight_that_left": {"about": "In r²SCAN, after the kick of 5.513 eV. The rise, the kinetic energy and the pull are along the normal, for the centre of mass of the kicked atoms with any ligands that hung on them, less any that have broken away. Their moment is that within the PAW spheres, which hold only part of it.", "columns": ["fs", "rise_Å", "kinetic_energy_eV", "the_cell's_potential_energy_eV", "pull_back_eV_per_Å", "moment_μB"], "rows": [[28.3, 0.52, 3.78, 1.27, 4.31, 0.0], [62.8, 1.01, 2.17, 2.49, 2.15, 0.0], [107.8, 1.51, 1.43, 3.52, 1.02, 0.0], [161.8, 2.01, 1.05, 3.73, 0.59, 0.0], [221.8, 2.5, 0.91, 3.62, 0.1, 0.0], [286.3, 3.0, 0.81, 3.4, 0.12, 0.0], [353.8, 3.5, 0.73, 3.66, 0.18, 0.0], [425.8, 4.01, 0.65, 3.71, 0.03, 0.0], [500.8, 4.51, 0.61, 3.85, 0.08, 0.0], [577.3, 5.0, 4.01, 0.05, 0.0]], "hardest_pull_eV_per_Å": 4.43, "at_a_rise_of_Å": 0.42, "as_HfF₄(OH₂)_comes_clear": {"angle_from_the_normal_deg": 27, "kinetic_energy_of_its_sideways_motion_eV": 0.16, "kinetic_energy_of_its_rotation_and_vibration_eV": 0.61, "kinetic_energy_of_the_slab_eV": 0.81, "largest_move_of_an_atom_of_the_slab_Å": 2.59}}, "tests_of_the_method": {"The frozen removal energy in r²SCAN on a shifted 2×2 mesh": {"eV": 7.17, "difference_eV": -0.01, "difference_%": -0.1}}, "structure": {"about": "In Å, with atoms counted from 0.", "cell": [[11.045, 0.0, 0.0], [-0.301, 10.819, 0.0], [0.0, 0.0, 27.0]], "symbols": ["O", "O", "O", "Hf", "Hf", "O", "O", "O", "Hf", "O", "Hf", "Hf", "O", "O", "O", "O", "O", "Hf", "O", "Hf", "Hf", "O", "O", "O", "O", "O", "O", "Hf", "O", "O", "Hf", "O", "Hf", "Hf", "O", "Hf", "O", "O", "O", "Hf", "O", "H", "H", "O", "H", "H", "O", "H", "H", "O", "Hf", "O", "O", "O", "O", "O", "Hf", "Hf", "O", "O", "Hf", "O", "O", "Hf", "O", "O", "O", "O", "Hf", "O", "Hf", "O", "Hf", "O", "O", "O", "O", "Hf", "Hf", "Hf", "Hf", "O", "O", "F", "O", "Hf", "O", "O", "F", "O", "Hf", "F", "F", "H", "F", "F", "F", "H", "F", "F", "F", "F", "F", "H", "H", "H", "H", "F", "F"], "positions": [[4.261, 1.958, 4.916], [9.528, 8.735, 4.066], [10.165, 4.413, 4.75], [1.026, 4.792, 4.981], [-0.088, 9.996, 4.558], [4.146, 7.474, 2.655], [6.901, 8.256, 4.61], [1.971, 3.436, 3.627], [3.057, 7.979, 4.209], [5.046, 4.194, 6.951], [2.333, 1.742, 4.914], [5.618, 2.347, 6.356], [9.872, 0.572, 5.287], [7.57, 2.533, 5.751], [1.544, 9.102, 3.87], [0.983, 5.385, 6.872], [2.018, 6.307, 4.3], [8.725, 8.243, 5.782], [9.403, 6.454, 6.39], [8.717, 4.309, 6.109], [5.617, 9.168, 6.042], [10.53, 9.066, 6.431], [4.279, 2.08, 8.061], [5.564, 0.263, 6.567], [1.72, 0.124, 5.932], [3.958, 7.954, 6.117], [6.887, 7.56, 6.973], [8.797, 1.012, 6.78], [7.66, 9.826, 6.836], [9.74, 2.813, 7.216], [-0.152, 6.857, 7.828], [7.726, 4.499, 7.956], [0.732, 10.249, 7.7], [0.517, 3.438, 7.92], [1.548, 3.061, 6.13], [6.206, 5.764, 7.69], [1.466, 8.172, 7.661], [6.846, 1.814, 8.203], [5.192, 9.052, 8.168], [3.387, 7.977, 8.179], [6.962, 5.309, 5.578], [6.879, 6.044, 4.958], [6.892, 8.544, 3.691], [1.034, 0.885, 3.479], [0.503, 1.544, 3.021], [2.618, 3.776, 3.006], [4.565, 9.685, 4.312], [4.377, 10.627, 4.22], [3.936, 6.808, 2.0], [4.174, 6.159, 8.332], [3.974, 3.921, 8.742], [9.422, 8.095, 8.787], [9.987, 0.17, 8.207], [10.388, 5.109, 8.738], [5.771, 4.426, 9.575], [2.772, 10.157, 8.575], [5.274, 0.328, 8.66], [7.358, 8.702, 8.797], [1.003, 1.479, 8.318], [3.889, 2.982, 10.632], [7.496, 3.161, 9.589], [-0.017, 3.092, 10.141], [0.477, 6.953, 10.151], [5.005, 6.514, 13.47], [6.781, 6.857, 9.419], [0.435, 9.871, 9.714], [4.406, 0.32, 10.46], [6.712, 10.458, 9.624], [10.733, 1.03, 9.93], [8.262, 4.767, 10.687], [10.294, 5.049, 10.747], [8.834, 1.784, 10.147], [2.276, 10.27, 10.672], [2.066, 4.02, 9.141], [6.456, 2.071, 10.985], [7.959, 8.602, 10.861], [3.135, 8.206, 10.36], [10.069, 8.569, 10.706], [7.488, 6.625, 11.332], [7.859, 0.418, 11.321], [4.714, 1.665, 12.008], [1.531, 1.178, 10.988], [9.518, 10.513, 11.261], [6.23, 0.078, 12.508], [1.026, 4.875, 11.753], [1.927, 3.19, 11.087], [9.5, 6.779, 11.629], [5.803, 4.863, 14.682], [3.381, 0.023, 12.564], [1.002, 8.897, 11.926], [1.836, 6.773, 11.743], [3.535, 5.279, 13.59], [3.372, 7.672, 12.892], [5.602, 4.77, 10.488], [2.885, 2.574, 12.803], [5.439, 2.501, 13.632], [0.93, 6.86, 13.438], [3.995, 8.046, 10.81], [9.81, 3.622, 12.536], [5.927, 5.24, 11.963], [8.559, 1.648, 12.826], [7.173, 6.788, 13.377], [3.363, 5.68, 11.012], [6.716, 4.914, 14.992], [5.626, 3.94, 14.356], [9.23, 2.776, 12.664], [0.986, 9.002, 12.891], [5.111, 7.562, 15.028], [5.559, 7.63, 11.769]], "held_atoms": [0, 1, 2, 3, 4, 5, 6, 7, 8, 9, 10, 11, 12, 13, 14, 15, 16, 17, 18, 19, 20, 21, 22, 23, 24, 25, 26, 27, 28, 29, 30, 31, 32, 33, 34, 35, 36, 37, 38, 39, 40, 41, 42, 43, 44, 45, 46, 47, 48], "kicked_atoms": [63, 87, 103, 104, 107, 91, 92, 101], "direction_of_the_kick": [0, 0, 1], "moves_of_over_0.2_Å_by_the_end_of_the_trial_at_5.513_eV": {"O 61": [-0.02, -0.07, 0.21], "Hf 63": [1.0, -0.88, 5.24], "O 76": [0.18, -0.13, 0.09], "O 86": [0.24, -0.04, 0.12], "O 87": [-0.79, 0.49, 1.93], "Hf 90": [0.17, -0.12, -0.24], "F 91": [2.77, -1.49, 4.66], "F 92": [1.25, -0.82, 6.21], "H 93": [-0.01, 0.32, -0.1], "F 95": [-0.04, 0.23, -0.2], "F 96": [1.66, 0.12, -0.16], "H 97": [0.21, -0.22, -0.03], "F 98": [0.05, 0.11, 0.21], "F 99": [1.65, 1.38, 1.45], "F 101": [-0.12, 0.28, 4.52], "F 102": [0.04, -0.25, -0.11], "H 103": [-2.03, 1.15, 1.05], "H 104": [-0.53, 0.64, 1.67], "H 106": [0.22, -0.07, 0.04], "F 107": [1.76, -1.86, 5.38], "F 108": [0.02, -1.3, -0.09]}}, "run_times": ["r²SCAN relaxation in VASP (109 atoms): 391 s on 32 vCPUs (AMD EPYC).", "single point in VASP (r²SCAN), 9 runs (101 to 109 atoms): 74 to 651 s each on 32 vCPUs (AMD EPYC, Intel Xeon).", "single points of a free atom or molecule in VASP, in several spin states (r²SCAN), 6 runs (8 atoms): 292 to 1,000 s each on 16 vCPUs (AMD EPYC, Intel Xeon).", "a leg of a r²SCAN trajectory in VASP, 17 runs (109 atoms): 1,506 to 4,822 s each on 32 vCPUs (AMD EPYC, Intel Xeon).", "single points in VASP (r²SCAN, r²SCAN+rVV10, PBEsol, RPBE), 2 runs (101 to 109 atoms): 235 to 238 s each on 32 vCPUs (AMD EPYC, Intel Xeon).", "single points of a free atom or molecule in VASP, in several spin states (r²SCAN, r²SCAN+rVV10, PBEsol, RPBE) (8 atoms): 554 s on 16 vCPUs (AMD EPYC).", "r²SCAN single point in VASP, with Bader's charges by critic2 (109 atoms): 94 s on 32 vCPUs (AMD EPYC).", "single points in VASP (r²SCAN, HSE06), 2 runs (101 to 109 atoms): 789 to 910 s each on 32 vCPUs (AMD EPYC).", "single points of a free atom or molecule in VASP, in several spin states (r²SCAN, HSE06) (8 atoms): 700 s on 16 vCPUs (AMD EPYC)."]}